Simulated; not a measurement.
{"formula": "K3B6O10Cl", "space_group": "R3m", "property": "relaxed structure and ground state", "method": {"name": "rev-vdW-DF2", "program": "VASP 6.6.1", "in_general": "The crystal is relaxed with density functional theory in VASP, a plane-wave PAW code, using rev-vdW-DF2, a nonlocal van der Waals functional, with spin. DFT starts from a learned potential's guess (PET-MAD or PET-OMat) where that lies near the starting structure, and from the starting structure too where the guess goes far. A few collinear magnetic orders are tried wherever a moment survives, and the relaxation keeps the starting symmetry unless such an order lowers it. All this is at 0 K, for perfectly ordered crystals, without zero-point energy, spin–orbit coupling or a Hubbard U. VASP gives the energies, forces and stresses, and our own optimiser moves the atoms and the cell, with the stress corrected for the finite cutoff."}, "values": {"volume_Å3_per_atom": 13.04, "density_g_per_cm3": 2.4, "formation_energy_eV_per_atom": -2.496, "band_gap_eV": 5.28, "least_direct_gap_eV": 5.28, "magnetic_order": "none"}, "structure": {"cell": {"a": 10.098, "c": 8.858}, "sites": [["K", "9b", 0.154, 0.846, 0], ["B", "9b", 0.151, 0.849, 0.5536], ["B", "9b", 0.2461, 0.7539, 0.3348], ["O", "3a", 0, 0, 0.6576], ["O", "9b", 0.2238, 0.7762, 0.4932], ["O", "18c", 0.0986, 0.431, 0.2563], ["Cl", "3a", 0, 0, 0.209]], "relaxed_in": "rev-vdW-DF2", "starting_structure": "a measured one from the Crystallography Open Database", "before_relaxation": {"space_group": "R3m", "cell": {"a": 10.062, "c": 8.836}, "sites": [["K", "9b", 0.1538, 0.8462, 0], ["B", "9b", 0.1508, 0.8492, 0.5546], ["B", "9b", 0.2459, 0.7541, 0.336], ["O", "3a", 0, 0, 0.6602], ["O", "9b", 0.2232, 0.7768, 0.4936], ["O", "18c", 0.0991, 0.4316, 0.2577], ["Cl", "3a", 0, 0, 0.2112]]}}, "measured": ["Measured at an unlisted temperature: a = 10.062 Å and c = 8.836 Å (Wu et al., Journal of the American Chemical Society, 2011; COD 4106144). The relaxed volume is 1.0% larger. In the measured cell, the relaxed fractional coordinates put every atom within 0.02 Å of its measured place."], "notes_on_the_results": {"notes": ["Relaxed K₃B₆O₁₀Cl: space group R3m, 20 atoms in the primitive cell, 13.04 Å³ per atom, 2.40 g/cm³", "Neighbours: K has 6 O (2 at 2.77, 2 at 2.78 and 2 at 2.85 Å) and 2 Cl at 3.27 and 3.32 Å. B1 has 3 O (2 at 1.37 and 1 at 1.38 Å). B2 has 4 O (1 at 1.46, 2 at 1.47 and 1 at 1.53 Å). O1 has 3 B at 1.53 Å. O2 and O3 have 2 B at 1.37 to 1.47 Å (124 to 128° apart) and 2 K at 2.77 to 2.85 Å. Cl has 6 K (3 at 3.27 and 3 at 3.32 Å). The shortest K–B distance is 3.14 Å.", "Formation energy: −2.496 eV per atom, from bcc K (space group Im-3m), α-rhombohedral B (space group R-3m), O₂ molecules and Cl₂ molecules.", "Magnetism: no moments survive from a start with parallel spins.", "Band gap (rev-vdW-DF2): 5.28 eV, direct, at Γ."]}, "run_times": {"this_calculation": ["VASP, rev-vdW-DF2 single point, 2 runs (20 atoms): 38 s (100 k-points) and 2.3 min (3×3×3 k-mesh, spin-polarised, light settings) on 32 vCPUs (AMD EPYC).", "The learned potential PET-OMat, finite-difference Hessian to precondition DFT's relaxation (20 atoms): 12 s on 4 vCPUs (Intel Xeon).", "VASP, rev-vdW-DF2 relaxation (20 atoms, 3×3×3 k-mesh, 3 steps): 66 s on 32 vCPUs (AMD EPYC).", "VASP, rev-vdW-DF2 single point with band energies (20 atoms, 54 k-points, bands at 47 k-points): 68 s on 32 vCPUs (AMD EPYC).", "Together these used 2.8 vCPU-hours."]}}